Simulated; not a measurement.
{"formula": "K2AcIO6", "space_group": "Fm-3m", "property": "relaxed structure and formation energy", "method": {"name": "r²SCAN", "program": "dft", "known_error": "On oxides and halides in our tests, it missed measured formation enthalpies by 0.07 eV per atom and volumes by 1% on average."}, "notes": ["A learned potential took the relaxation's first steps, and DFT finished it. No distortion of lower symmetry was looked for, except any that an order of spins or orbitals brings, so the crystal may be unstable against one.", "The values with spin–orbit coupling rest on a further run, with no atom moved. All the others leave it out.", "The hull is built from a list of measured and predicted phases of these elements, in the same method. Most of those were relaxed by a learned potential and then loosely by DFT, which in a few left the potential's cell as it was.", "The formation energy is relative to bcc K, fcc Ac, solid I₂ and O₂ molecules.", "Our list of phases has no other structure of this formula, so none was compared.", "Actinium has no stable isotope, so this crystal is radioactive.", "The gap in r²SCAN is typically 20 to 30% too narrow, by our tests."], "values": {"formation_energy_eV_per_atom": -1.837, "energy_above_hull_meV_per_atom": 0, "cohesive_energy_eV_per_atom": 4.19, "band_gap_eV": 3.42, "gap_is_direct": false, "least_direct_gap_eV": 3.44, "density_g_per_cm3": 5.44, "volume_Å3_per_atom": 16.12, "magnetic_order": "none", "formation_energy_with_spin_orbit_eV_per_atom": -1.828, "band_gap_with_spin_orbit_eV": 3.43, "least_direct_gap_with_spin_orbit_eV": 3.46, "dimensions_of_bonding": 3, "is_polar": false, "nearest_neighbours_Å": {"I–O": 1.88, "Ac–O": 2.44, "K–O": 3.07}, "neighbours": {"K": "12 O at 3.07 Å [KO₁₂ cuboctahedron]", "Ac": "6 O at 2.44 Å [AcO₆ octahedron]", "I": "6 O at 1.88 Å [IO₆ octahedron]", "O": "1 I at 1.88 Å, 1 Ac at 2.44 Å and 4 K at 3.07 Å"}, "shortest_distances_of_other_pairs_Å": {"K–Ac": 3.74}, "lowest_mixture_of_other_formulas": [{"formula": "K3IO5", "space_group": "P3_121", "share_of_atoms": 0.6, "formation_energy_eV_per_atom": -1.256, "structure_is_by_analogy": true}, {"formula": "Ac3IO8", "space_group": "P6_3mc", "share_of_atoms": 0.4, "formation_energy_eV_per_atom": -2.528, "structure_is_from": "Alexandria"}], "energy_above_that_mixture_meV_per_atom": -73}, "structure": {"cell": {"a": 8.64}, "sites": [["K", "8c", 0.25, 0.25, 0.25], ["Ac", "4a", 0, 0, 0], ["I", "4b", 0.5, 0.5, 0.5], ["O", "24e", 0.2819, 0, 0]], "relaxed_in": "r²SCAN", "before_relaxation": {"source": "a calculated one from the Alexandria database", "space_group": "Fm-3m", "cell": {"a": 8.709}, "sites": [["K", "8c", 0.25, 0.25, 0.25], ["Ac", "4a", 0, 0, 0], ["I", "4b", 0.5, 0.5, 0.5], ["O", "24e", 0.2805, 0, 0]]}}, "notes_on_the_results": {"notes": ["Through its 6 O, Ac shares corners with 6 I. Through its 6 O, I shares corners with 6 Ac. That count leaves out K.", "The relaxed crystal is itself among the listed phases, one from Alexandria.", "No moments survive from a start with parallel spins.", "The band gap is indirect, from Γ to X. The least direct gap lies at X."]}, "run_times": {"relaxation_and_ground_state": ["The learned potential PET-MAD, first guess at the structure, which DFT may not use (10 atoms): 11 s on 4 vCPUs (AMD EPYC).", "r²SCAN single point, 3 runs (10 atoms): from 5 s (4×4×4 k-mesh) to 11 s (4×4×4 k-mesh, spin-polarised) on 4 vCPUs (AMD EPYC), summing to 23 s.", "r²SCAN relaxation (10 atoms, 4×4×4 k-mesh, 5 steps): 20 s on 4 vCPUs (AMD EPYC).", "r²SCAN single point with band energies, 2 runs (10 atoms, 4×4×4 k-mesh): 6 s (bands at 12 k-points) and 8 s (bands at 32 k-points) on 4 vCPUs (AMD EPYC).", "r²SCAN+SOC single point with band energies (10 atoms, 4×4×4 k-mesh, bands at 8 k-points): 31 s on 4 vCPUs (AMD EPYC).", "Together these used 6.6 vCPU-minutes."]}}